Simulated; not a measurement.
{"formula": "Ba2Si", "space_group": "Pnma", "property": "point defect", "of": {"defect": "C on Si's site"}, "method": {"name": "HSE06 supercell at one k-point, with the atoms held where r²SCAN left them after a search in PBEsol, and corrected for its size", "program": "VASP 6.6.1, with our DFT code for the band gap and the permittivities, our DFT code for the step to the valence-band top, and pydefect 0.10.1 for the correction", "known_error": "This sort of defect wasn't checked systematically, but donors' levels deeper than 0.1 eV were 0.3 eV from measured ones on average, and anion vacancies' 0.5 eV. Any check of this hybrid's levels against measurement, here or in the notes, used r²SCAN's step from the supercell's highest filled level to the valence-band top. None was repeated with the hybrid's own step, which is used here. That step is calculated in our DFT code, and is taken to be the same in VASP."}, "notes": ["Charges from +4 to −2 were calculated, in a supercell of 48 atoms whose images lie 13.2 Å apart. There, at one mean-value k-point, away from Γ, VASP relaxed 25 defect structures with PBEsol, and then, with r²SCAN, the best at each charge that the defect held. A relaxation stops, often at its first step in the second functional, once it is predicted to gain under 4 meV more in the first or 8 meV in the second, and that gain is counted. One that runs out of steps may have up to 50 meV left. The size correction (after Kumagai and Oba) uses a static permittivity of 26 to 39 by axis, from our DFT code's perturbation theory with r²SCAN. That functional gives this crystal a direct gap of only 0.16 eV, so the permittivity is a rough one, from a coarse k-mesh that avoids the points of high symmetry."], "caution": "Some of these results are doubtful; see the notes after them.", "values": {"host_band_gap_eV": 0.3, "stable_charges": [2, 1, 0], "further_charges_may_be_stable": true, "transition_levels": [{"charges": "+2/+1", "above_valence_band_eV": 0.03, "below_conduction_band_eV": 0.27}, {"charges": "+1/0", "above_valence_band_eV": null, "below_conduction_band_eV": null}]}, "structure": {"cell": {"a": 8.465, "b": 5.411, "c": 10.121}, "sites": [["Ba", "4c", 0.0189, 0.25, 0.1715], ["Ba", "4c", 0.1464, 0.25, 0.5835], ["Si", "4c", 0.2492, 0.25, 0.9003]], "relaxed_in": "r²SCAN", "starting_structure": "a calculated one from the Materials Project"}, "ground_state": {"method": "r²SCAN", "program": "our DFT code", "energy_above_hull_meV_per_atom": 0, "magnetic_order": "none"}, "notes_on_the_results": {"notes": ["VASP then ran HSE06 on four of the defect's structures and on the perfect cell, with the atoms held. Those are the states that were stable in r²SCAN or might become so, and the hybrid hasn't tested any other charge. The valence-band top is the perfect cell's highest level, moved by HSE06's own step from its k-point to the true top, and the gap of 0.3 eV is HSE06's by our DFT code. The step from the perfect cell's highest filled level to the valence-band top is 0.38 eV, by two HSE06 runs in our DFT code on r²SCAN's structures: the perfect supercell at its one k-point, and the crystal's own cell on a k-mesh. Having only one k-point shifts that level, usually downwards through the exact exchange, and counting the step from it cancels that error.", "As the Fermi level rises through the gap, the defect's charge goes from +2 to +1, then 0. (+2/+1) lies 0.03 eV above the valence-band top and 0.27 eV below the conduction-band bottom. (+1/0) isn't settled: at a charge of 0, a further electron may well be held like the one before it, but this method can't show by how much. It isn't known whether the defect can turn negative.", "Counting from the valence-band top, the study from r²SCAN's energies, in the same gap, has (+2/+1) at 0.13 eV; (+1/0) not settled.", "At a charge of +1, with one unpaired electron and 44% of the atoms' spin on one C, it has 1 Si at 1.82 Å and 2 Ba at 2.90 to 3.22 Å, where Si had 7 Ba at 3.32 to 3.60 Å (of which 5 Ba are now 5.73 to 6.01 Å away), and lies 3.8 Å off the site. At a charge of +2, with two unpaired electrons and 41% of the atoms' spin on one C, it has 1 Si at 1.81 Å and 2 Ba at 2.95 to 3.23 Å, where Si had 7 Ba at 3.32 to 3.60 Å (of which 5 Ba are now 5.66 to 6.01 Å away), and lies 3.8 Å off the site.", "That near the valence-band top, and at so high a charge, (+2/+1) may not lie in the gap at all, given the error of the correction for the cell's size.", "These further numbers aren't settled. By HSE06's own states, at +3, +2, +1 and 0, (+1/0) lies 0.03 eV inside the conduction band. The energy of so spread an electron depends on the cell. At its one k-point, the perfect crystal's lowest empty level lies 0.38 eV above the conduction-band bottom, and the electron gains up to 0.07 eV by exchange with itself.", "Each charge's spin was chosen at a k-point that splits degenerate levels, and in PBEsol unless another came close there, so a higher one may be the true one. At a charge of +1 and +2 it has moved so far that it is really an interstitial beside a vacancy. An electron that might trap itself beside it wasn't sought. Only the nearest neighbours are listed, so longer bonds may be left out.", "The remaining notes are on the crystal's structure and ground state.", "In r²SCAN, a gap as narrow as this crystal's is often half the real one, or less."]}, "run_times": {"this_property": ["Our DFT code, r²SCAN single point, 2 runs (12 atoms): 10 s (24 k-points) and 18 s (90 k-points) on 4 vCPUs (Intel Xeon).", "Our DFT code, HSE06 single point with band energies, 2 runs (12 atoms, 32 k-points): 69 s (bands at 2 k-points) and 92 s (bands at 4 k-points) on 32 vCPUs (Intel Xeon).", "Our DFT code, r²SCAN single point with band energies (12 atoms, 54 k-points, bands at 4 k-points): 15 s on 4 vCPUs (Intel Xeon).", "Our DFT code, r²SCAN DFPT permittivity and Born charges with their ground state (12 atoms, 24 k-points): 3.1 min on 16 vCPUs (Intel Xeon).", "Our DFT code, r²SCAN DFPT Γ-point phonons with their ground state (12 atoms, 24 k-points): 5.2 min on 16 vCPUs (Intel Xeon).", "pydefect, finite-size charge corrections, 28 runs: 2 to 3 s each on 4 vCPUs, summing to 57 s.", "Our DFT code, HSE06 single point of the perfect supercell for the step to the valence-band top (48 atoms, 1 k-point): 22 s on 16 vCPUs (Intel Xeon).", "Our DFT code, HSE06 single point with band edges for the step to the valence-band top (12 atoms, 45 k-points): 67 s on 16 vCPUs (Intel Xeon).", "Its runs, timed or not, include those on the perfect crystal, and the semilocal search for the defect's structures."]}}